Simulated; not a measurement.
{"formula": "K3CeAc2Se6", "space_group": "C2/m", "property": "relaxed structure and formation energy", "method": {"name": "r²SCAN+rVV10", "program": "dft", "known_error": "On compounds with a large volume per atom in our tests, it missed measured formation enthalpies by 0.06 eV per atom and volumes by 1.7% on average."}, "notes": ["A learned potential took the relaxation's first steps, and DFT finished it. No distortion of lower symmetry was looked for, except any that an order of spins or orbitals brings, so the crystal may be unstable against one.", "The values with spin–orbit coupling rest on a further run, with no atom moved and the spins started along c. All the others leave it out.", "The hull is built from a list of measured and predicted phases of these elements, in the same method. Most of those were relaxed by a learned potential and then loosely by DFT, which in a few left the potential's cell as it was.", "A label such as K1 counts that element's sites, in the structure's order.", "The formation energy is relative to bcc K, fcc Ce, fcc Ac and trigonal Se.", "Our list of phases has no other structure of this formula, so none was compared.", "r²SCAN leaves the 4f electron of trivalent Ce at the Fermi level, which can make an insulator a metal. A partly filled 4f shell has several states in r²SCAN, and a calculation can end in one that is up to 0.1 eV per atom above the lowest.", "Actinium has no stable isotope, so this crystal is radioactive.", "r²SCAN+rVV10 can choose the wrong magnetic order, or give one to a crystal that really has none.", "The moment on Ce is the spin alone, without the orbital moment, which opposes the spin and is usually larger."], "caution": "Some of these results are doubtful; see the notes after them.", "structure": {"cell": {"a": 7.779, "b": 13.476, "c": 7.991, "beta": 108.99}, "sites": [["K", "2a", 0, 0, 0], ["K", "4g", 0, 0.3326, 0], ["Ce", "2d", 0, 0.5, 0.5], ["Ac", "4h", 0, 0.1666, 0.5], ["Se", "4i", 0.2498, 0, 0.7189], ["Se", "8j", 0.2352, 0.3381, 0.7197]], "relaxed_in": "r²SCAN+rVV10", "before_relaxation": {"source": "a calculated one from the Alexandria database", "space_group": "C2/m", "cell": {"a": 7.834, "b": 13.57, "c": 8.136, "beta": 108.74}, "sites": [["K", "2a", 0, 0, 0], ["K", "4g", 0, 0.333, 0], ["Ce", "2d", 0, 0.5, 0.5], ["Ac", "4h", 0, 0.1666, 0.5], ["Se", "4i", 0.2483, 0, 0.7143], ["Se", "8j", 0.2334, 0.3383, 0.7151]]}}, "values": {"formation_energy_eV_per_atom": -2.07, "energy_above_hull_meV_per_atom": 3, "cohesive_energy_eV_per_atom": 4.65, "band_gap_eV": 1.08, "gap_is_direct": true, "least_direct_gap_eV": 1.08, "density_g_per_cm3": 4.97, "volume_Å3_per_atom": 33.01, "magnetic_order": "ferromagnetic", "kind_of_order_is_decided_in_this_method": false, "net_moment_μB_per_formula_unit": 1.0, "formation_energy_with_spin_orbit_eV_per_atom": -2.068, "band_gap_with_spin_orbit_eV": 1.02, "dimensions_of_bonding": 3, "is_polar": false, "nearest_neighbours_Å": {"Ce–Se": 3.01, "Ac–Se": 3.11, "K–Se": 3.32}, "neighbours": {"K1": "6 Se (4 at 3.32 and 2 at 3.42 Å) [KSe₆ octahedron, angles 82 to 98°]", "K2": "6 Se (2 at 3.32, 2 at 3.33 and 2 at 3.40 Å) [KSe₆ octahedron, angles 82 to 96°]", "Ce": "6 Se (2 at 3.01 and 4 at 3.02 Å) [CeSe₆ octahedron]", "Ac": "6 Se at 3.11 Å [AcSe₆ octahedron, angles 84 to 94°]", "Se1": "1 Ce at 3.01 Å, 2 Ac at 3.11 Å and 3 K (2 at 3.33 and 1 at 3.42 Å)", "Se2": "1 Ce at 3.02 Å, 2 Ac at 3.11 Å and 3 K (2 at 3.32 and 1 at 3.40 Å)"}, "lowest_mixture_of_other_formulas": [{"formula": "KAcSe2", "space_group": "R-3m", "share_of_atoms": 0.667, "formation_energy_eV_per_atom": -2.096, "structure_is_by_analogy": true}, {"formula": "KCeSe2", "space_group": "R-3m", "share_of_atoms": 0.333, "formation_energy_eV_per_atom": -2.028, "structure_is_by_analogy": true}], "energy_above_that_mixture_meV_per_atom": 3}, "notes_on_the_results": {"notes": ["Through its 6 Se, Ce shares edges with 6 Ac. Through its 6 Se, Ac shares edges with 3 Ce and 3 Ac. That count leaves out K.", "The magnetic order is undecided, since the lowest states are too close to rank with confidence. The spins lie 7.8 Å or more apart and hardly couple, so they would be paramagnetic at all but the lowest temperatures.", "The band gap is direct, at the zone-boundary point k = (0, 1, 0.5). Both edges of the gap belong to the majority spin. The valence bands are as high at Γ, to within 0.01 eV. Here k is in the reciprocal axes of the conventional cell.", "Beside the open 4f shell of trivalent Ce, the gap in r²SCAN+rVV10 usually opens at the 4f levels, and one of this size was typically a third of HSE06's in our tests."]}, "run_times": {"relaxation_and_ground_state": ["The learned potential PET-MAD, first guess at the structure, which DFT may not use (12 atoms): 13 s on 4 vCPUs (AMD EPYC).", "r²SCAN+rVV10 single point, 6 runs (12 atoms): from 17 s (3×3×3 k-mesh, light settings) to 54 s (3×3×3 k-mesh, spin-polarised) on 4 vCPUs (AMD EPYC), summing to 3.3 min.", "r²SCAN+rVV10 single point, 8 runs (spin-polarised): from 27 s (24 atoms, 12 k-points, light settings) to 55 s (24 atoms, 54 k-points) on 16 vCPUs, summing to 5.2 min.", "r²SCAN+rVV10 relaxation (12 atoms, 3×3×3 k-mesh, spin-polarised, 5 steps): 2.9 min on 16 vCPUs (Intel Xeon).", "r²SCAN+rVV10 single point with band energies, 3 runs (12 atoms, spin-polarised): from 33 s (3×3×3 k-mesh, bands at 14 k-points) to 92 s (108 k-points, bands at 52 k-points) on 16 vCPUs (Intel Xeon), summing to 3.5 min.", "r²SCAN+rVV10+SOC single point with band energies (12 atoms, 3×3×3 k-mesh, bands at 14 k-points): 97 s on 16 vCPUs (AMD EPYC).", "Together these used 3.7 vCPU-hours."]}}